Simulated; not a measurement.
{"series": "Ions by the loss of Cl from NOₙCl, in the gas", "what_changes": "the number of O ligands, n", "about": "These values are gathered from the members' own records, and the series may have further members that aren't given here. A pair of members is compared in the methods that have both. The methods disagree on it if two put it in opposite orders, each by more than any stated margin, and it's otherwise too close to tell if one is within that margin. Signs are counted likewise. A percentage is null where the mean size is within the margin. Agreement between methods doesn't show that they're right.", "quantities": [{"quantity": "the threshold at 0 K of dissociative attachment, with the electron on what is lost, in eV", "methods_and_checks": ["A threshold is the least energy that an electron has to bring for the parts at rest, with no barrier or resonance calculated, and a negative one means that the step gives out energy. Single points in PySCF, in a triple-zeta basis with diffuse functions (quadruple zeta for CCSD(T)), on ωB97X-D3(BJ) structures, with a shared spin–orbit shift and, unless the value is vertical, zero-point energy. A member may never have been made. Each ion has the lowest form that any start reached. Other isomers weren't searched for, and may lie lower. Thresholds of attachment aren't checked against measurements."], "members": [{"member": "e⁻ + NCl → N + Cl⁻", "ωB97M-V": -0.75, "PBE0-D3(BJ)": -0.52, "r²SCAN-D4": -0.55, "B2GP-PLYP-D3(BJ)": -0.86, "CCSD(T)": -0.91}, {"member": "e⁻ + ClNO → NO + Cl⁻", "ωB97M-V": -2.05, "PBE0-D3(BJ)": -1.85, "r²SCAN-D4": -1.67, "B2GP-PLYP-D3(BJ)": -2.04, "CCSD(T)": -1.99}, {"member": "e⁻ + ClNO2 → NO2 + Cl⁻", "ωB97M-V": -2.13, "PBE0-D3(BJ)": -2.02, "r²SCAN-D4": -1.99, "B2GP-PLYP-D3(BJ)": -2.18, "CCSD(T)": -2.12}], "agreement": {"margin": 0.05, "all methods": {"on_each_member's_sign": {"agree": 3, "disagree": 0}, "on_each_pair's_order": {"agree": 3, "disagree": 0}}, "PBE0-D3(BJ) against ωB97M-V": {"on_each_member's_sign": {"agree": 3, "disagree": 0}, "on_each_pair's_order": {"agree": 3, "disagree": 0}, "mean_difference": 0.18, "mean_absolute_difference_as_percent_of_the_mean_size": 11.0, "mean_absolute_difference_in_changes_between_members_as_percent_of_their_mean_size": 8.7}, "r²SCAN-D4 against ωB97M-V": {"on_each_member's_sign": {"agree": 3, "disagree": 0}, "on_each_pair's_order": {"agree": 3, "disagree": 0}, "mean_difference": 0.24, "mean_absolute_difference_as_percent_of_the_mean_size": 14.6, "mean_absolute_difference_in_changes_between_members_as_percent_of_their_mean_size": 17.4}, "B2GP-PLYP-D3(BJ) against ωB97M-V": {"on_each_member's_sign": {"agree": 3, "disagree": 0}, "on_each_pair's_order": {"agree": 3, "disagree": 0}, "mean_difference": -0.05, "mean_absolute_difference_as_percent_of_the_mean_size": 3.4, "mean_absolute_difference_in_changes_between_members_as_percent_of_their_mean_size": 8.7}, "CCSD(T) against ωB97M-V": {"on_each_member's_sign": {"agree": 3, "disagree": 0}, "on_each_pair's_order": {"agree": 3, "disagree": 0}, "mean_difference": -0.03, "mean_absolute_difference_as_percent_of_the_mean_size": 4.7, "mean_absolute_difference_in_changes_between_members_as_percent_of_their_mean_size": 15.9}}}, {"quantity": "the threshold at 0 K of dissociative ionisation, in eV", "methods_and_checks": ["A threshold is the least energy that an electron has to bring for the parts at rest, with no barrier or resonance calculated, and a negative one means that the step gives out energy. Single points in PySCF, in a triple-zeta basis with diffuse functions (quadruple zeta for CCSD(T)), on ωB97X-D3(BJ) structures, with a shared spin–orbit shift and, unless the value is vertical, zero-point energy. A member may never have been made. Each ion has the lowest form that any start reached. Other isomers weren't searched for, and may lie lower. The check that follows covers only the members that are marked as within it. On 16 measured thresholds of dissociative ionisation (of halomethanes, three hydrides and three carbonyls), ωB97M-V is off by a mean of 0.25 eV (2.1%), which passes the limit of 3% that was set beforehand, as do its trends."], "members": [{"member": "e⁻ + NCl → N⁺ + Cl + 2 e⁻", "ωB97M-V": 17.36, "PBE0-D3(BJ)": 17.7, "r²SCAN-D4": 17.82, "B2GP-PLYP-D3(BJ)": 17.15, "CCSD(T)": 17.11}, {"member": "e⁻ + ClNO → NO⁺ + Cl + 2 e⁻", "ωB97M-V": 10.89, "PBE0-D3(BJ)": 11.24, "r²SCAN-D4": 11.49, "B2GP-PLYP-D3(BJ)": 10.81, "CCSD(T)": 10.74}, {"member": "e⁻ + ClNO2 → NO2⁺ + Cl + 2 e⁻", "ωB97M-V": 11.11, "PBE0-D3(BJ)": 11.19, "r²SCAN-D4": 11.23, "B2GP-PLYP-D3(BJ)": 10.84, "CCSD(T)": 10.94}], "agreement": {"margin": 0.05, "all methods": {"on_each_member's_sign": {"agree": 3, "disagree": 0}, "on_each_pair's_order": {"agree": 2, "disagree": 1}}, "PBE0-D3(BJ) against ωB97M-V": {"on_each_member's_sign": {"agree": 3, "disagree": 0}, "on_each_pair's_order": {"agree": 2, "disagree": 0, "too_close_to_tell": 1}, "mean_difference": 0.257, "mean_absolute_difference_as_percent_of_the_mean_size": 2.0, "mean_absolute_difference_in_changes_between_members_as_percent_of_their_mean_size": 4.2}, "r²SCAN-D4 against ωB97M-V": {"on_each_member's_sign": {"agree": 3, "disagree": 0}, "on_each_pair's_order": {"agree": 2, "disagree": 1}, "mean_difference": 0.393, "mean_absolute_difference_as_percent_of_the_mean_size": 3.0, "mean_absolute_difference_in_changes_between_members_as_percent_of_their_mean_size": 7.4}, "B2GP-PLYP-D3(BJ) against ωB97M-V": {"on_each_member's_sign": {"agree": 3, "disagree": 0}, "on_each_pair's_order": {"agree": 2, "disagree": 0, "too_close_to_tell": 1}, "mean_difference": -0.187, "mean_absolute_difference_as_percent_of_the_mean_size": 1.4, "mean_absolute_difference_in_changes_between_members_as_percent_of_their_mean_size": 2.9}, "CCSD(T) against ωB97M-V": {"on_each_member's_sign": {"agree": 3, "disagree": 0}, "on_each_pair's_order": {"agree": 3, "disagree": 0}, "mean_difference": -0.19, "mean_absolute_difference_as_percent_of_the_mean_size": 1.4, "mean_absolute_difference_in_changes_between_members_as_percent_of_their_mean_size": 1.5}}}, {"quantity": "the threshold at 0 K of dissociative attachment, with the electron on what remains, in eV", "methods_and_checks": ["A threshold is the least energy that an electron has to bring for the parts at rest, with no barrier or resonance calculated, and a negative one means that the step gives out energy. Single points in PySCF, in a triple-zeta basis with diffuse functions (quadruple zeta for CCSD(T)), on ωB97X-D3(BJ) structures, with a shared spin–orbit shift and, unless the value is vertical, zero-point energy. A member may never have been made. Each ion has the lowest form that any start reached. Other isomers weren't searched for, and may lie lower. Thresholds of attachment aren't checked against measurements."], "members": [{"member": "e⁻ + ClNO → NO⁻ + Cl", "ωB97M-V": 1.43, "PBE0-D3(BJ)": 1.47, "r²SCAN-D4": 1.61, "B2GP-PLYP-D3(BJ)": 1.41, "CCSD(T)": 1.52}, {"member": "e⁻ + ClNO2 → NO2⁻ + Cl", "ωB97M-V": -0.82, "PBE0-D3(BJ)": -0.52, "r²SCAN-D4": -0.34, "B2GP-PLYP-D3(BJ)": -0.8, "CCSD(T)": -0.86}], "agreement": {"margin": 0.05, "all methods": {"on_each_member's_sign": {"agree": 2, "disagree": 0}, "on_each_pair's_order": {"agree": 1, "disagree": 0}}, "PBE0-D3(BJ) against ωB97M-V": {"on_each_member's_sign": {"agree": 2, "disagree": 0}, "on_each_pair's_order": {"agree": 1, "disagree": 0}, "mean_difference": 0.17, "mean_absolute_difference_as_percent_of_the_mean_size": 15.1, "mean_absolute_difference_in_changes_between_members_as_percent_of_their_mean_size": 11.6}, "r²SCAN-D4 against ωB97M-V": {"on_each_member's_sign": {"agree": 2, "disagree": 0}, "on_each_pair's_order": {"agree": 1, "disagree": 0}, "mean_difference": 0.33, "mean_absolute_difference_as_percent_of_the_mean_size": 29.3, "mean_absolute_difference_in_changes_between_members_as_percent_of_their_mean_size": 13.3}, "B2GP-PLYP-D3(BJ) against ωB97M-V": {"on_each_member's_sign": {"agree": 2, "disagree": 0}, "on_each_pair's_order": {"agree": 1, "disagree": 0}, "mean_difference": 0.0, "mean_absolute_difference_as_percent_of_the_mean_size": 1.8, "mean_absolute_difference_in_changes_between_members_as_percent_of_their_mean_size": 1.8}, "CCSD(T) against ωB97M-V": {"on_each_member's_sign": {"agree": 2, "disagree": 0}, "on_each_pair's_order": {"agree": 1, "disagree": 0}, "mean_difference": 0.025, "mean_absolute_difference_as_percent_of_the_mean_size": 5.8, "mean_absolute_difference_in_changes_between_members_as_percent_of_their_mean_size": 5.8}}}]}